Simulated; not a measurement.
{"formula": "CsMoF5", "space_group": "C2/c", "property": "relaxed structure and formation energy", "method": {"name": "r²SCAN+U (U = 2.7 eV on Mo)", "program": "dft", "known_error": "On oxides and halides with a U in our tests, it missed measured formation enthalpies by 0.03 eV per atom and volumes by 1% on average. Its competing phases and elements may have used any of our builds. Put on one zero, their energies agreed within 0.13 meV per atom in nine of ten, but about one magnetic run in fifty ended in another state."}, "notes": ["DFT took every step of the relaxation. No distortion of lower symmetry was looked for, except any that an order of spins or orbitals brings, so the crystal may be unstable against one.", "The hull is built from a list of measured and predicted phases of these elements, in the same method. Most of those were relaxed by a learned potential and then loosely by DFT, which in a few left the potential's cell as it was.", "The energies of the metals with a U, and of O₂, F₂ and Cl₂, each have a shift that is fitted to measured formation enthalpies.", "In our tests on fluorides of Cr and Co, the method favoured the metal's higher valence by about 0.2 eV per metal atom, which bears on the energy above the hull.", "A label such as F1 counts that element's sites, in the structure's order.", "The formation energy is relative to bcc Cs, Mo's fitted energy and F₂'s fitted energy.", "Our list of phases has no other structure of this formula, so none was compared.", "The gap in r²SCAN+U may be too narrow, but a U on Mo or W can also open a gap in a crystal that is really a metal.", "r²SCAN+U can choose the wrong magnetic order, or give one to a crystal that really has none."], "caution": "Some of these results are doubtful; see the notes after them.", "structure": {"cell": {"a": 8.243, "b": 8.178, "c": 8.016, "beta": 92.55}, "sites": [["Cs", "4e", 0, 0.4619, 0.25], ["Mo", "4a", 0, 0, 0], ["F", "4e", 0, 0.0639, 0.25], ["F", "8f", -0.0545, 0.2232, 0.9457], ["F", "8f", 0.2276, -0.0524, 0.4965]], "relaxed_in": "r²SCAN+U (U = 2.7 eV on Mo)", "before_relaxation": {"source": "a calculated one from the Alexandria database", "space_group": "C2/c", "cell": {"a": 10.458, "b": 8.186, "c": 8.28, "beta": 111.12}, "sites": [["Cs", "4e", 0, 0.4671, 0.25], ["Mo", "4a", 0, 0, 0], ["F", "4e", 0, 0.052, 0.25], ["F", "8f", 0.0154, 0.2373, 0.97], ["F", "8f", 0.1998, 0.0192, 0.5937]]}}, "values": {"formation_energy_eV_per_atom": -2.925, "energy_above_hull_meV_per_atom": 0, "band_gap_eV": 2.44, "gap_is_direct": true, "least_direct_gap_eV": 2.44, "density_g_per_cm3": 3.98, "volume_Å3_per_atom": 19.28, "magnetic_order": "antiferromagnetic", "kind_of_order_is_decided_in_this_method": true, "net_moment_μB_per_formula_unit": 0.0, "dimensions_of_bonding": 3, "is_polar": false, "nearest_neighbours_Å": {"Mo–F": 1.92, "Cs–F": 3.05}, "neighbours": {"Cs": "9 F at 3.05 to 3.25 Å", "Mo": "6 F (2 at 1.92, 2 at 1.93 and 2 at 2.07 Å) [MoF₆ octahedron]", "F1": "2 Mo at 2.07 Å (151° apart) and 1 Cs at 3.25 Å", "F2": "1 Mo at 1.92 Å and 2 Cs at 3.06 and 3.14 Å", "F3": "1 Mo at 1.93 Å and 2 Cs at 3.05 and 3.06 Å"}, "lowest_mixture_of_other_formulas": [{"formula": "Cs2MoF6", "space_group": "P-3m1", "share_of_atoms": 0.429, "formation_energy_eV_per_atom": -3.012, "structure_is_from": "our own calculations"}, {"formula": "CsMoF6", "space_group": "R-3", "share_of_atoms": 0.381, "formation_energy_eV_per_atom": -2.876, "structure_is_from": "OQMD"}, {"formula": "MoF3", "space_group": "R-3c", "share_of_atoms": 0.191, "formation_energy_eV_per_atom": -2.795, "structure_is_from": "the Materials Project"}], "energy_above_that_mixture_meV_per_atom": -7}, "notes_on_the_results": {"notes": ["The crystal's relaxation moved far from the starting structure.", "Through its 6 F, Mo shares corners with 2 Mo (Mo–F–Mo 151°). That count leaves out Cs.", "Occupations of the d shells' natural orbitals, out of 1 for each spin, with U = 2.7 eV on Mo: Mo, majority 0.97 × 2, 0.32, 0.25, 0.24 and minority 0.29, 0.23, 0.20, 0.14 × 2.", "The electrons with a U may settle in several states, and this is the lowest that a search found in this cell.", "The band gap is direct, at the zone-boundary point k = (0, 0, 0.5). The valence bands are as high at the zone-boundary point k = (1, 0, −0.5), to within 0.01 eV. The conduction bands are as low at Γ, to within 0.01 eV. Here k is in the reciprocal axes of the conventional cell."]}, "run_times": {"relaxation_and_ground_state": ["The learned potential PET-MAD, first guess at the structure, which DFT may not use (14 atoms): 16 s on 4 vCPUs (AMD EPYC).", "r²SCAN+U single point, 22 runs: from 13 s (14 atoms, 30 k-points, light settings) to 48 s (28 atoms, 15 k-points, spin-polarised, light settings) on 4 vCPUs (Intel Xeon), summing to 9.1 min.", "r²SCAN+U single point, 16 runs (spin-polarised): from 8 s (14 atoms, 60 k-points, light settings) to 33 s (56 atoms, 8 k-points, light settings) on 16 vCPUs, summing to 4.2 min.", "r²SCAN+U search for the lowest filling of the orbitals, 4 runs (14 atoms, spin-polarised, light settings): from 19 s (12 k-points) to 4.9 min (8 k-points) on 4 vCPUs (Intel Xeon), summing to 10 min.", "r²SCAN+U relaxation, 5 runs (14 atoms, spin-polarised): from 8 s (30 k-points, 2 steps) to 70 s (32 k-points, 11 steps) on 16 vCPUs (Intel Xeon), summing to 3.0 min.", "r²SCAN+U single point with band energies, 2 runs (14 atoms, 150 k-points, spin-polarised): 21 s (bands at 85 k-points) and 40 s (bands at 138 k-points) on 16 vCPUs (Intel Xeon).", "Together these used 3.5 vCPU-hours."]}}